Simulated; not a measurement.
{"formula": "InVO4", "space_group": "C2/m", "property": "Seebeck coefficient against doping and temperature", "of": {"carriers": "electrons"}, "method": {"name": "Boltzmann equation at a constant relaxation time, on HSE06's bands with spin–orbit coupling, as our own script fitted them to its levels and r²SCAN's", "program": "The DFT code and BoltzTraP2 26.3.1"}, "notes": ["BoltzTraP2 interpolated the bands from 89 k-points that symmetry leaves distinct, and misses further points near the edges by about 2 meV.", "Each mass is that of one parabolic band with as many electrons and the same conductivity or Seebeck coefficient.", "The values without an axis are for grains of all orientations side by side. In so low a symmetry the axes are the conductivity's principal ones, which are found anew at each doping and temperature.", "While one sign of carrier conducts, the coefficient depends on how the relaxation time changes with energy, and not on its length. The second set of values has scattering in proportion to the density of states, which in doped crystals missed measurements by more, nearly always falling short, and sometimes had the wrong sign.", "The highest power factor is sought among the dopings of 10¹⁷ to 10²¹ per cm³ that give the coefficient the carriers' own sign, and leave the Fermi level within 0.5 eV of the gap.", "Doping only moves the Fermi level in the static crystal's bands, which is crude at 10²¹ per cm³. Phonon drag and polarons are left out, and whether the crystal can be so doped or so heated isn't calculated.", "The remaining notes are on the crystal's structure and ground state.", "A real form can lie above another if it is made at high pressure or temperature. DFT can also misrank two forms, as r²SCAN puts rutile above anatase, and hcp Co above bcc.", "In our tests on thirteen oxides of pentavalent V, the gap in r²SCAN was from 13% narrower than the measured one to 30% wider, and more often wider."], "caution": "Some of these results are doubtful; see the notes after them.", "values": {"net_doping_per_cm3": [1e+18, 1e+19, 1e+20, 1e+21], "seebeck_coefficient_microvolt_per_K": {"300 K": [-662, -464, -270, -93], "600 K": [-726, -527, -329, -130], "900 K": [-759, -560, -362, -163]}, "seebeck_coefficient_with_scattering_by_density_of_states_microvolt_per_K": {"300 K": [-594, -396, -208, -54], "600 K": [-680, -482, -285, -96], "900 K": [-723, -524, -326, -131]}, "seebeck_coefficient_by_axis_microvolt_per_K": {"best conducting": {"300 K": [-651, -453, -258, -110], "600 K": [-741, -542, -344, -144], "900 K": [-768, -569, -370, -169]}, "second": {"300 K": [-679, -481, -287, -75], "600 K": [-708, -510, -311, -110], "900 K": [-742, -543, -344, -145]}, "third": {"300 K": [-641, -443, -252, -91], "600 K": [-729, -531, -334, -148], "900 K": [-790, -592, -394, -208]}}, "conductivity_over_relaxation_time_1e18_per_ohm_m_s": {"300 K": [0.0092, 0.092, 0.91, 8.1], "600 K": [0.007, 0.07, 0.69, 5.8], "900 K": [0.0051, 0.051, 0.5, 4.3]}, "conductivity_over_relaxation_time_by_axis_1e18_per_ohm_m_s": {"best conducting": {"300 K": [0.014, 0.14, 1.3, 12], "600 K": [0.01, 0.1, 1.0, 9.2], "900 K": [0.0079, 0.079, 0.78, 7.0]}, "second": {"300 K": [0.012, 0.12, 1.2, 11], "600 K": [0.0093, 0.092, 0.9, 7.0], "900 K": [0.0063, 0.062, 0.61, 5.0]}, "third": {"300 K": [0.0022, 0.022, 0.21, 1.6], "600 K": [0.0015, 0.015, 0.15, 1.2], "900 K": [0.0012, 0.012, 0.12, 1.1]}}, "fermi_level_above_the_conduction_band_bottom_eV": {"300 K": [-0.13, -0.07, -0.01, 0.08], "600 K": [-0.33, -0.21, -0.09, 0.06], "900 K": [-0.54, -0.37, -0.19, 0.01]}, "conductivity_mass_in_electron_masses": {"300 K": [3.0, 3.1, 3.1, 3.5], "600 K": [4.0, 4.0, 4.1, 4.8], "900 K": [5.5, 5.5, 5.6, 6.5]}, "seebeck_mass_in_electron_masses": {"300 K": [3.7, 3.7, 3.7, 3.3], "600 K": [3.0, 3.0, 3.0, 2.5], "900 K": [2.6, 2.6, 2.6, 2.3]}, "highest_power_factor_over_relaxation_time_1e10_W_per_m_K2_s": {"300 K": 9.2, "600 K": 12, "900 K": 12}, "doping_at_that_power_factor_per_cm3": {"300 K": 4e+20, "600 K": 5e+20, "900 K": 7e+20}, "seebeck_coefficient_at_that_power_factor_microvolt_per_K": {"300 K": -159, "600 K": -190, "900 K": -196}, "gap_of_these_bands_eV": 4.53}, "structure": {"cell": {"a": 10.305, "b": 9.43, "c": 7.059, "beta": 104.82}, "sites": [["In", "4g", 0, 0.1875, 0], ["In", "4i", 0.2111, 0, 0.3684], ["V", "4h", 0, 0.252, 0.5], ["V", "4i", 0.2732, 0, 0.9051], ["O", "4i", 0.1412, 0, 0.0388], ["O", "4i", 0.2067, 0, 0.6622], ["O", "8j", 0.048, 0.1554, 0.313], ["O", "8j", 0.1324, 0.3498, 0.6078], ["O", "8j", 0.1402, 0.3512, 0.0269]], "relaxed_in": "r²SCAN", "starting_structure": "a calculated one from the Materials Project"}, "ground_state": {"method": "r²SCAN", "program": "dft", "energy_above_hull_meV_per_atom": 24, "magnetic_order": "none"}, "notes_on_the_results": {"notes": ["The bands are r²SCAN's, corrected by a fit to HSE06's own levels at 36 k-points. Near the edges the fit misses a point that is left out of it by about 6 meV, on average.", "The bands have a gap of 4.53 eV, against a gap of 3.35 eV in r²SCAN with spin–orbit coupling.", "Within 0.3 eV of their bottom, the conduction bands have minima at Γ (one valley), at the zone-boundary point k = (1, 0, −0.5) (one valley, 0.23 eV higher) and at the zone-boundary point k = (0.5, 0.5, 0) (2 valleys, 0.27 eV higher). Here k is in the reciprocal axes of the conventional cell. Valleys with a barrier of under 15 meV between them count as one.", "The remaining notes are on the crystal's structure and ground state.", "The crystal lies 24 meV per atom above another structure of this formula, a measured one (COD 2106117) in space group Cmcm."], "on_the_method": {"known_error": "In our only tests with gaps over 1 eV in r²SCAN, on three oxides and TiCoSb, whose gaps reach 2.2 eV, it fell short of all 14 measured coefficients, typically by a third."}}, "run_times": {"this_property": ["r²SCAN+SOC single point with band energies, 5 runs (24 atoms, 36 k-points): from 15 s (bands at 12 k-points) to 36 s (bands at 39 k-points) on 16 vCPUs (AMD EPYC), summing to 2.2 min.", "Gaussian-process model of a hybrid's correction to the bands, 3 runs: 1 to 2 s each on 4 vCPUs (AMD EPYC), summing to 5 s.", "HSE06+SOC single point with band energies, 4 runs (24 atoms, 12 k-points, light settings): from 86 s (bands at 6 k-points) to 2.0 min (bands at 9 k-points) on 32 vCPUs (AMD EPYC), summing to 7.0 min.", "BoltzTraP2, band interpolation and Boltzmann transport (24 atoms, 23 bands, 89 irreducible k-points): 7 s on 4 vCPUs (AMD EPYC).", "BoltzTraP2, band interpolation and search for valleys (24 atoms, 23 bands, 89 irreducible k-points): 3 s on 4 vCPUs (AMD EPYC).", "Together these used 4.3 vCPU-hours."]}}